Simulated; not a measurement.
{"formula": "Cu2GeS3", "space_group": "Cc", "property": "relaxed structure and ground state", "method": {"name": "rev-vdW-DF2", "program": "VASP 6.6.1", "in_general": "The crystal is relaxed with density functional theory in VASP, a plane-wave PAW code, using rev-vdW-DF2, a nonlocal van der Waals functional, with spin. DFT starts from a learned potential's guess (PET-MAD or PET-OMat) where that lies near the starting structure, and from the starting structure too where the guess goes far. A few collinear magnetic orders are tried wherever a moment survives, and the relaxation keeps the starting symmetry unless such an order lowers it. All this is at 0 K, for perfectly ordered crystals, without zero-point energy, spin–orbit coupling or a Hubbard U. VASP gives the energies, forces and stresses, and our own optimiser moves the atoms and the cell, with the stress corrected for the finite cutoff."}, "values": {"volume_Å3_per_atom": 18.6, "density_g_per_cm3": 4.4, "formation_energy_eV_per_atom": -0.366, "band_gap_eV": 0.11, "least_direct_gap_eV": 0.14, "magnetic_order": "none"}, "structure": {"cell": {"a": 6.458, "b": 11.263, "c": 6.496, "beta": 109.12}, "sites": [["Cu", "4a", 0, 0.084, 0], ["Cu", "4a", 0.0075, 0.252, 0.4995], ["Ge", "4a", 0.0218, 0.4124, 0.0181], ["S", "4a", 0.3802, 0.0832, 0.1312], ["S", "4a", 0.3831, 0.2484, 0.6276], ["S", "4a", 0.3885, 0.415, 0.126]], "relaxed_in": "rev-vdW-DF2", "starting_structure": "a calculated one from the Materials Project", "before_relaxation": {"space_group": "Cc", "cell": {"a": 6.418, "b": 11.203, "c": 6.44, "beta": 109.07}, "sites": [["Cu", "4a", 0, 0.085, 0], ["Cu", "4a", 0.0053, 0.2519, 0.5002], ["Ge", "4a", 0.0206, 0.4126, 0.0192], ["S", "4a", 0.3801, 0.0823, 0.1335], ["S", "4a", 0.3818, 0.2471, 0.6272], ["S", "4a", 0.3846, 0.4156, 0.1247]]}}, "notes_on_the_results": {"notes": ["Relaxed Cu₂GeS₃: space group Cc, 12 atoms in the primitive cell, 18.60 Å³ per atom, 4.40 g/cm³", "Neighbours: Cu1 has 4 S at 2.28 to 2.32 Å [CuS₄ tetrahedron]. Cu2 has 4 S (2 at 2.28, 1 at 2.29 and 1 at 2.31 Å) [CuS₄ tetrahedron]. Ge has 4 S (2 at 2.24, 1 at 2.35 and 1 at 2.38 Å) [GeS₄ tetrahedron, angles 105 to 114°]. S1 has 2 Cu at 2.31 and 2.32 Å and 2 Ge at 2.35 and 2.38 Å. S2 has 1 Ge at 2.24 Å and 3 Cu (1 at 2.28 and 2 at 2.29 Å). S3 has 1 Ge at 2.24 Å and 3 Cu (2 at 2.28 and 1 at 2.30 Å). The shortest Cu–Ge distance is 3.61 Å, Cu–Cu 3.68 Å and Ge–Ge 3.80 Å.", "Formation energy: −0.366 eV per atom, from fcc Cu (space group Fm-3m), Ge (space group Fd-3m) and orthorhombic S₈ (space group Fddd).", "Magnetism: no moments survive from a start with parallel spins.", "Band gap (rev-vdW-DF2): 0.11 eV, indirect, from a point near k = (0.06, 0.05, −0.01) to Γ. At their nearest, the two edges' k-points lie 0.06 Å⁻¹ apart. The least direct gap is 0.14 eV, at a point near k = (0.02, 0, 0). Here k is in the reciprocal axes of the conventional cell."]}, "run_times": {"this_calculation": ["VASP, rev-vdW-DF2 single point, 3 runs (12 atoms): from 53 s (3×3×3 k-mesh, spin-polarised, light settings) to 2.2 min (128 k-points) on 16 vCPUs (AMD EPYC), summing to 4.2 min.", "The learned potential PET-OMat, finite-difference Hessian to precondition DFT's relaxation (12 atoms): 8 s on 4 vCPUs (AMD EPYC).", "VASP, rev-vdW-DF2 relaxation (12 atoms, 36 k-points, 4 steps): 3.3 min on 16 vCPUs (Intel Xeon).", "VASP, rev-vdW-DF2 single point with band energies (12 atoms, 96 k-points, bands at 237 k-points): 5.8 min on 16 vCPUs (Intel Xeon).", "Together these used 3.6 vCPU-hours."]}}